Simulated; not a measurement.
{"formula": "GaAl3N4", "space_group": "Pm", "property": "piezoelectric response", "method": {"name": "r²SCAN, from the Berry phases and stresses of strained cells, the Born charges and the vibrations at Γ, at 0 K", "program": "dft", "known_error": "In our tests of r²SCAN on three crystals like wurtzite, d₃₃ was 2 to 20% from the measured one, and a soft crystal's coefficients, or those whose electrons' and atoms' parts largely cancel, can be much further off."}, "notes": ["The coefficients are the independent ones of one domain, in Voigt's notation, with x along a and y in the plane of a and b. e is for a held strain, and d for a free crystal.", "The remaining notes are on the crystal's structure and ground state.", "The gap in r²SCAN is typically 20 to 30% too narrow, by our tests."], "values": {"largest_longitudinal_e_C_per_m2": 1.24, "largest_longitudinal_d_pC_per_N": 4.0, "largest_shear_d_pC_per_N": 5.1, "size_of_hydrostatic_d_pC_per_N": 0.5, "largest_longitudinal_g_mV_m_per_N": 44.9, "largest_thickness_coupling_k2_percent": 4.5, "largest_shear_thickness_coupling_k2_percent": 4.5, "largest_clamped_film_e31f_C_per_m2": 0.87, "largest_harvesting_figure_GPa": 8.7, "e_C_per_m2": {"e11": 1.24, "e12": -0.55, "e13": -0.53, "e15": 0.0, "e24": -0.01, "e26": -0.32, "e31": 0.0, "e32": -0.03, "e33": 0.02, "e35": -0.31}, "d_pC_per_N": {"d11": 4.0, "d12": -1.8, "d13": -1.8, "d15": 0.0, "d24": -0.1, "d26": -2.8, "d31": 0.0, "d32": -0.1, "d33": 0.1, "d35": -2.8}, "elastic_constants_GPa": {"C11": 398, "C12": 102, "C13": 102, "C22": 397, "C23": 138, "C33": 395, "C44": 129, "C55": 114, "C66": 114, "C15": 0.0, "C25": -1.2, "C35": 0.7, "C46": -1.5}}, "structure": {"cell": {"a": 5.038, "b": 3.125, "c": 5.41, "beta": 90.04}, "sites": [["Ga", "1a", 0, 0, 0], ["Al", "1a", 0.4985, 0, 0.3346], ["Al", "1b", 0.4988, 0.5, 0.8313], ["Al", "1b", 0.9993, 0.5, 0.4989], ["N", "1a", 0.3889, 0, 0.9999], ["N", "1a", 0.8762, 0, 0.3403], ["N", "1b", 0.3769, 0.5, 0.4991], ["N", "1b", 0.8742, 0.5, 0.8255]], "relaxed_in": "r²SCAN", "starting_structure": "a calculated one from the Materials Project"}, "ground_state": {"method": "r²SCAN", "program": "dft", "energy_above_hull_meV_per_atom": 4, "magnetic_order": "none"}, "notes_on_the_results": {"notes": ["The longitudinal e is largest in size along a, at +1.24 C/m². Of that, −0.54 comes from the electrons with the atoms held, and +1.78 from the atoms' shifts, to which the vibration at 605 cm⁻¹ (62% N and 37% Al, by kinetic energy) gives +1.24.", "A plate's most nearly longitudinal thickness vibration has a coupling k² of up to 4.5%, with the plate's normal along a. Along it, the static permittivity with the cell held is 9.4, and the stiffness against stretching is 398 GPa. A shear thickness vibration's k² is up to 4.5%, with the normal along (x, y, z) = (0.82, 0.52, 0.23).", "In a film that its substrate holds in the plane, the transverse coefficient e₃₁,f, which is the charge on its faces for a stretch in the plane, is up to 0.87 C/m² in size, with the film's normal along a. The harvesting figure e₃₁,f²/ε is up to 8.7 GPa, with the normal along a, where the film's relative permittivity is 9.8.", "In size, the largest longitudinal d is 4.0 pC/N, along a. The largest voltage coefficient g of a plate with electrodes on its faces, which is d over the free crystal's permittivity, both along its normal, is 44.9 mV m/N, along a. The largest shear coefficient of any cut is 5.1 pC/N in size, with the field along (x, y, z) = (0.85, 0.49, 0.21), and the shear in a plane that contains the field. The hydrostatic coefficient, which is the polarisation that an equal pressure on all sides gives, is 0.5 pC/N in size."]}, "run_times": {"this_property": ["r²SCAN DFPT Γ-point phonons, permittivity and Born charges with their ground state (8 atoms, 108 k-points, 192-point k-mesh for the field's response in a reduced basis): 58 s on 16 vCPUs (AMD EPYC).", "r²SCAN single point with Berry-phase polarisation, 9 runs (8 atoms, 200 k-points): 9 to 29 s each on 4 vCPUs (AMD EPYC), summing to 2.7 min.", "Together these used 26 vCPU-minutes."]}}